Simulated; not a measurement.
{"formula": "Ti", "space_group": "Fm-3m", "property": "relaxed structure and formation energy", "method": {"name": "r²SCAN", "program": "dft", "known_error": "On elements in our tests, it missed measured volumes by 1.5% on average. Its competing phases and elements may have used any of our builds. Put on one zero, their energies agreed within 0.13 meV per atom in nine of ten, but about one magnetic run in fifty ended in another state."}, "notes": ["A learned potential took the relaxation's first steps, and DFT finished it. No distortion of lower symmetry was looked for, except any that an order of spins or orbitals brings, so the crystal may be unstable against one.", "The hull is built from a list of measured and predicted phases of these elements, in the same method. Most of those were relaxed by a learned potential and then loosely by DFT, which in a few left the potential's cell as it was.", "In our tests the cohesive energies of 22 transition metals missed by 0.4 eV per atom on average, and a compound carries its elements' errors in proportion.", "The states at the Fermi level are averaged over about 0.1 eV.", "A real form can lie above another if it is made at high pressure or temperature. DFT can also misrank two forms, as r²SCAN puts rutile above anatase, and hcp Co above bcc."], "caution": "Some of these results are doubtful; see the notes after them.", "structure": {"cell": {"a": 4.118}, "sites": [["Ti", "4a", 0, 0, 0]], "relaxed_in": "r²SCAN", "before_relaxation": {"source": "a calculated one from the Open Quantum Materials Database", "space_group": "Fm-3m", "cell": {"a": 4.08}, "sites": [["Ti", "4a", 0, 0, 0]]}}, "values": {"formation_energy_eV_per_atom": 0.087, "energy_above_hull_meV_per_atom": 92, "cohesive_energy_eV_per_atom": 4.6, "band_gap_eV": 0.0, "states_at_fermi_level_per_eV_per_atom": 1.43, "unenhanced_sommerfeld_coefficient_mJ_per_K2_per_mol_of_atoms": 3.36, "density_g_per_cm3": 4.55, "volume_Å3_per_atom": 17.46, "magnetic_order": "antiferromagnetic", "kind_of_order_is_decided_in_this_method": false, "net_moment_μB_per_formula_unit": 0.0, "dimensions_of_bonding": 3, "is_polar": false, "nearest_neighbours_Å": {"Ti–Ti": 2.91}, "neighbours": {"Ti": "12 Ti at 2.91 Å [cuboctahedron]"}}, "measured": ["Measured on Ti (P63/mmc): Sommerfeld coefficient 3.32 mJ/(K²·mol of atoms) (normal state, low-temperature specific heat).", "Measured on Ti (phase not stated): Sommerfeld coefficient 3.35 mJ/(K²·mol of atoms) (1.8 to 4.2 K, low-temperature calorimetry).", "Measured on Ti (P63/mmc): band gap 0 eV (a metal, no gap).", "Measured on Ti (α (hcp), P63/mmc): cohesive energy 112.7 kcal/mol, or 4.887 eV per atom (heat of sublimation).", "Measured on Ti (P63/mmc): cohesive energy 4.86 eV per atom (0 K).", "Measured on Ti (P63/mmc): cohesive energy 112.5 kcal/mol, or 4.878 eV per atom (298 K).", "Measured on Ti (α, hcp, P63/mmc): density 4.51 g/cm³ (293 K).", "Measured on Ti (P63/mmc): density 4540 kg/m³, or 4.54 g/cm³ (at STP).", "Measured on Ti (phase not stated): density 4510 kg/m³ (100 K).", "Measured on Ti (P63/mmc): volume 17.64 Å³/atom (diffraction).", "Measured on Ti (P63/mmc): volume 17.66 Å³/atom (diffraction)."], "notes_on_the_results": {"notes": ["The formation energy is relative to ω-Ti (lower in r²SCAN than its usual form).", "The crystal lies 92 meV per atom above another structure of this formula, one from the Materials Project in space group P6/mmm. That structure has a formation energy of −0.006 eV per atom and 17.2 Å³ per atom, and is listed with 3 atoms in its primitive cell. On its own mesh of k-points, that structure's gap is zero in r²SCAN. The Materials Project or the COD lists a sample in that space group.", "The relaxed crystal is itself among the listed phases, one from the Materials Project, and the Materials Project or the COD lists a sample in its space group.", "The magnetic order is undecided, since the lowest states are too close to rank with confidence. DFT often gives a metal weak moments that the real one lacks, so this one's may not be real."]}, "run_times": {"relaxation_and_ground_state": ["r²SCAN single point, 7 runs: from 4 s (1 atom, 8×8×8 k-mesh, spin-polarised) to 6 s (2 atoms, 1,728 k-points, spin-polarised, light settings) on 4 vCPUs (Intel Xeon), summing to 34 s.", "r²SCAN relaxation, 4 runs (1 atom): from 6 s (17×17×17 k-mesh, 6 steps) to 10 s (24×24×24 k-mesh, 4 steps) on 4 vCPUs (Intel Xeon), summing to 30 s.", "r²SCAN relaxation (2 atoms, 6,912 k-points, spin-polarised, 6 steps): 19 s on 16 vCPUs (Intel Xeon).", "r²SCAN single point with band energies (2 atoms, 6,912 k-points, bands at 522 k-points, spin-polarised): 18 s on 4 vCPUs (Intel Xeon).", "Together these used 11 vCPU-minutes."]}}